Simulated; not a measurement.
{"formula": "Bi2ReO6", "space_group": "Aea2", "property": "relaxed structure and formation energy", "method": {"name": "r²SCAN", "program": "dft", "known_error": "On oxides and halides in our tests, it missed measured formation enthalpies by 0.07 eV per atom and volumes by 1% on average. Its competing phases and elements may have used any of our builds. Put on one zero, their energies agreed within 0.13 meV per atom in nine of ten, but about one magnetic run in fifty ended in another state."}, "notes": ["A learned potential took the relaxation's first steps, and DFT finished it. No distortion of lower symmetry was looked for, except any that an order of spins or orbitals brings, so the crystal may be unstable against one.", "The hull is built from a list of measured and predicted phases of these elements, in the same method. Most of those were relaxed by a learned potential and then loosely by DFT, which in a few left the potential's cell as it was.", "In our tests the cohesive energies of 22 transition metals missed by 0.4 eV per atom on average, and a compound carries its elements' errors in proportion.", "Without spin–orbit coupling, which lowers free atoms of Tl, Pb, Bi and Po, the cohesive energy is too high.", "The states at the Fermi level are averaged over about 0.1 eV.", "A label such as O1 counts that element's sites, in the structure's order.", "The formation energy is relative to rhombohedral Bi, hcp Re and O₂ molecules.", "Our list of phases has no other structure of this formula, so none was compared.", "Without a U, r²SCAN can turn an insulating oxide or halide with moments into a metal.", "r²SCAN can give a metal moments that are too large, or that the real one lacks, and can choose the wrong order."], "caution": "Some of these results are doubtful; see the notes after them.", "values": {"formation_energy_eV_per_atom": -1.538, "energy_above_hull_meV_per_atom": 12, "cohesive_energy_eV_per_atom": 4.78, "band_gap_eV": 0.0, "states_at_fermi_level_per_eV_per_atom": 0.29, "unenhanced_sommerfeld_coefficient_mJ_per_K2_per_mol_of_atoms": 0.68, "density_g_per_cm3": 9.72, "volume_Å3_per_atom": 13.29, "magnetic_order": "ferromagnetic", "kind_of_order_is_decided_in_this_method": false, "net_moment_μB_per_formula_unit": 0.54, "formation_energy_with_spin_orbit_eV_per_atom": -1.43, "band_gap_with_spin_orbit_eV": 0.0, "states_at_fermi_level_with_spin_orbit_per_eV_per_atom": 0.3, "dimensions_of_bonding": 3, "is_polar": true, "nearest_neighbours_Å": {"Re–O": 1.87, "Bi–O": 2.2}, "neighbours": {"Bi": "6 O at 2.20 to 2.55 Å", "Re": "6 O (2 at 1.87, 2 at 1.88 and 2 at 1.94 Å) [ReO₆ octahedron]", "O1": "1 Re at 1.88 Å and 2 Bi at 2.48 and 2.55 Å", "O2": "4 Bi (1 at 2.20, 2 at 2.27 and 1 at 2.46 Å)", "O3": "2 Re at 1.87 and 1.94 Å (165° apart)"}, "shortest_distances_of_other_pairs_Å": {"Bi–Bi": 3.64, "Re–Re": 3.78, "Bi–Re": 3.79}, "lowest_mixture_of_other_formulas": [{"formula": "Bi3ReO8", "space_group": "I2_13", "share_of_atoms": 0.8, "formation_energy_eV_per_atom": -1.535, "structure_is_from": "the Materials Project"}, {"formula": "BiRe2O6", "space_group": "C2/c", "share_of_atoms": 0.2, "formation_energy_eV_per_atom": -1.612, "structure_is_from": "the Materials Project"}], "energy_above_that_mixture_meV_per_atom": 12}, "structure": {"cell": {"a": 5.347, "b": 16.715, "c": 5.353}, "sites": [["Bi", "8b", 0.0191, 0.1722, 0], ["Re", "4a", 0, 0, 0.4593], ["O", "8b", 0.0636, 0.1105, 0.434], ["O", "8b", 0.2406, 0.2492, 0.7299], ["O", "8b", 0.2471, 0.4851, 0.2025]], "relaxed_in": "r²SCAN", "before_relaxation": {"source": "a guess, made by putting other elements into another crystal's structure, and relaxing or resizing it with learned potentials", "space_group": "Aea2", "cell": {"a": 5.344, "b": 16.59, "c": 5.358}, "sites": [["Bi", "8b", 0.0177, 0.172, 0], ["Re", "4a", 0, 0, 0.4529], ["O", "8b", 0.0538, 0.1116, 0.4357], ["O", "8b", 0.2441, 0.2501, 0.7306], ["O", "8b", 0.248, 0.4872, 0.1991]]}}, "notes_on_the_results": {"notes": ["The values with spin–orbit coupling rest on a further run, with no atom moved and the spins started along c. All the others leave it out. In our tests on four compounds of Pb, formation energies lay 0.12 eV per atom below measured enthalpies on average without the coupling, and 0.03 below with it. The coupling's change in the states at the Fermi level is only rough, above all near a band's edge, since its tetrahedra aren't corrected for the bands' curvature.", "Through its 6 O, Bi shares edges with 6 Bi, and corners with 2 Bi (Bi–O–Bi 112°) and 2 Re. Through its 6 O, Re shares corners with 4 Bi and 4 Re (Re–O–Re 165°).", "The relaxed crystal is itself among the listed phases, one built by analogy with a form of Bi₂WO₆.", "The magnetic order is undecided, since the lowest states are too close to rank with confidence.", "Its electrons could fill whole bands, but these overlap the next by at least 0.87 eV."]}, "run_times": {"relaxation_and_ground_state": ["The learned potential PET-MAD, first guess at the structure, which DFT may not use (18 atoms): 10 s on 4 vCPUs (Intel Xeon).", "r²SCAN single point, 5 runs (18 atoms): from 14 s (72 k-points, light settings) to 33 s (100 k-points, spin-polarised, light settings) on 4 vCPUs (Intel Xeon), summing to 2.2 min.", "r²SCAN single point, 8 runs (spin-polarised): from 7 s (18 atoms, 72 k-points, light settings) to 49 s (36 atoms, 50 k-points, light settings) on 16 vCPUs, summing to 3.9 min.", "r²SCAN relaxation, 4 runs (spin-polarised): from 46 s (18 atoms, 200 k-points, 7 steps) to 2.4 min (36 atoms, 200 k-points, 6 steps) on 16 vCPUs (Intel Xeon), summing to 6.1 min.", "r²SCAN single point (36 atoms, 36 k-points, spin-polarised, light settings): 37 s on 16 vCPUs (Intel Xeon).", "r²SCAN single point with band energies (18 atoms, 400 k-points, bands at 168 k-points, spin-polarised): 1.9 min on 16 vCPUs (Intel Xeon).", "r²SCAN single point with density of states (18 atoms, 100 k-points, 800-point k-mesh for the density of states, spin-polarised): 16 s on 16 vCPUs (AMD EPYC).", "r²SCAN+SOC single point with density of states (18 atoms, 100 k-points, 800-point k-mesh for the density of states): 3.6 min on 16 vCPUs (Intel Xeon).", "Together these used 4.5 vCPU-hours."]}}